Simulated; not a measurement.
{"formula": "RuSb2Te", "space_group": "Immm", "property": "optical response and colour of a metal", "method": {"name": "r²SCAN+rVV10", "program": "dft", "known_error": "In our tests on 21 metals, its reflectance near 633 nm missed the measured one by 4 percentage points in the median, but by 19 to 28 in copper, TiN and AuAl₂, and in an earlier test by 38 in VN."}, "notes": ["The spectrum is that of independent particles, without local fields or spin–orbit coupling. The free electrons' damping isn't calculated, but taken as 0.1 eV. The transitions between bands are smeared by 0.1 eV, and their lifetimes, which would smooth peaks and dips, are left out.", "A reflectance is a flat surface's at normal incidence, and the colour is that of its mirror reflection in daylight. They and ε are means over polarisations. The film is free-standing and has that mean ε, and the sunlight is AM1.5G. The sphere is far smaller than the wavelength, and a value for a range is a mean over photon energy."], "caution": "Some of these results are doubtful; see the notes after them.", "structure": {"cell": {"a": 9.224, "b": 9.344, "c": 9.351}, "sites": [["Ru", "8k", 0.25, 0.25, 0.25], ["Sb", "8m", 0.1541, 0, 0.158], ["Sb", "8n", 0.1601, 0.3467, 0], ["Te", "8l", 0, 0.3254, 0.3422]], "relaxed_in": "r²SCAN+rVV10", "starting_structure": "a calculated one from the Alexandria database"}, "values": {"unscreened_plasma_energy_of_free_electrons_eV": null, "polarisation_of_plasmon_and_onset": "none, as they are those of the mean ε", "lowest_plasmon_eV": null, "interband_onset_eV": null, "reflectance_percent": {"450 nm": 51, "550 nm": 51, "633 nm": 49, "650 nm": 49}, "permittivity_at_633_nm": {"ε1": 22, "ε2": 17}, "interband_ε2": {"0.5 eV": 3.5, "0.75 eV": 6.9, "1 eV": 11, "1.25 eV": 8.3, "1.5 eV": 12, "2 eV": 17, "3 eV": 26, "5 eV": 10}, "colour_CIELAB": {"L*": 76, "a*": 0, "b*": -1, "C*": 1}, "sunlight_absorbed_by_an_opaque_piece_percent": 52, "daylight_through_a_10_nm_film_percent": 19, "width_of_hyperbolic_range_eV": 0.0, "absorption_of_a_small_sphere_in_water_um2_per_um3": {"400 to 700 nm": 6.7, "700 to 1350 nm": 1.9}, "mean_interband_ε2_from_800_to_2500_nm": 8.4}, "ground_state": {"method": "r²SCAN+rVV10", "program": "dft", "energy_above_hull_meV_per_atom": 55, "magnetic_order": "none"}, "notes_on_the_results": {"notes": ["In this method it is a semimetal, whose few free carriers depend on how the Fermi level is smeared. Their plasma energy comes out about 0.8 eV (0.7 along a, 0.9 along b and 0.8 along c), which is too rough to count as a value, and the plasmon gets none either.", "Up to 8 eV, the mean ε₂ of the transitions between bands has a local peak of 26 at 3.1 eV. It is already over 1 at 0.3 eV, the lowest energy that is looked at, so no onset is given.", "At 633 nm, depending on the polarisation, it reflects 47% along a, 49% along b and 50% along c, a contrast of 3 points.", "The absorption of a small sphere of it in water has no strong, clear peak between 0.5 and 5 eV, but rises to 53 μm² per μm³ by 5 eV. The sphere's plasmon needs ε₁ near −3.5 and a small ε₂.", "From 3.37 eV to 3.56 eV, ε₁ is negative for one polarisation and positive for another. But to count as hyperbolic it has to be larger in size than ε₂ in both, and no such range is 0.05 eV wide. Within that stretch it comes nearest at 3.46 eV, where ε is 2.3 + 27i along a, −1.7 + 21i along b and 0.11 + 21i along c.", "The remaining notes are on the crystal's structure and ground state.", "The crystal lies 55 meV per atom above another structure of this formula, one from our own calculations in space group P-1.", "The ground state's bands, in r²SCAN+rVV10, touch or overlap only slightly, and that functional can close a real gap."]}, "run_times": {"this_property": ["r²SCAN+rVV10 single point with independent-particle optics (16 atoms, 192 k-points, 256 bands, k·p interpolation between the k-points): 61 s on 16 vCPUs (AMD EPYC)."]}}